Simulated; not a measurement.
{"formula": "HoCu2Si2", "space_group": "I4/mmm", "property": "relaxed structure and formation energy", "method": {"name": "r²SCAN", "program": "our DFT code", "known_error": "On compounds of trivalent lanthanides with 4f in the core in our tests, it missed measured volumes by 1.5% and five formation enthalpies by 0.1 eV per atom on average. Its competing phases and elements may have used one too. Put on one zero, their energies agreed within 0.13 meV per atom in nine of ten, but about one magnetic run in fifty ended in another state."}, "notes": ["A learned potential took the relaxation's first steps, and DFT finished it. No distortion of lower symmetry was looked for, except any that an order of spins or orbitals brings, so the crystal may be unstable against one.", "The hull is built from a list of measured and predicted phases of these elements, in the same method. Most of those were relaxed by a learned potential and then loosely by DFT, which in a few left the potential's cell as it was.", "The states at the Fermi level are averaged over about 0.1 eV.", "Our list of phases has no other structure of this formula, so none was compared.", "Ho is calculated as trivalent, with its 4f electrons held in the core, so their moment and levels are left out. Its PAW file is pslibrary's, regenerated with an added f projector that was set by agreement with VASP."], "structure": {"cell": {"a": 3.94, "c": 9.904}, "sites": [["Ho", "2a", 0, 0, 0], ["Cu", "4d", 0, 0.5, 0.25], ["Si", "4e", 0, 0, 0.3821]], "relaxed_in": "r²SCAN", "before_relaxation": {"source": "a calculated one from the Materials Project", "space_group": "I4/mmm", "cell": {"a": 3.932, "c": 9.939}, "sites": [["Ho", "2a", 0, 0, 0], ["Cu", "4d", 0, 0.5, 0.25], ["Si", "4e", 0, 0, 0.3825]]}}, "values": {"formation_energy_eV_per_atom": -0.631, "energy_above_hull_meV_per_atom": 0, "band_gap_eV": 0.0, "states_at_fermi_level_per_eV_per_atom": 0.22, "unenhanced_sommerfeld_coefficient_mJ_per_K2_per_mol_of_atoms": 0.53, "density_g_per_cm3": 7.52, "volume_Å3_per_atom": 15.38, "magnetic_order_without_4f_moments": "none", "dimensions_of_bonding": 3, "is_polar": false, "nearest_neighbours_Å": {"Si–Si": 2.33, "Cu–Si": 2.37, "Ho–Si": 3.02}, "neighbours": {"Ho": "8 Si at 3.02 Å and 8 Cu at 3.16 Å", "Cu": "4 Si at 2.37 Å, 4 Cu at 2.79 Å and 4 Ho at 3.16 Å", "Si": "1 Si at 2.33 Å, 4 Cu at 2.37 Å and 4 Ho at 3.02 Å"}, "shortest_distances_of_other_pairs_Å": {"Ho–Ho": 3.94}, "lowest_mixture_of_other_formulas": [{"formula": "Ho3Cu4Si4", "space_group": "Immm", "share_of_atoms": 0.733, "formation_energy_eV_per_atom": -0.688, "structure_is_from": "the Materials Project"}, {"formula": "Cu4Si", "space_group": "P2_13", "share_of_atoms": 0.167, "formation_energy_eV_per_atom": -0.081, "structure_is_from": "our own calculations"}, {"formula": "Si", "share_of_atoms": 0.1}], "energy_above_that_mixture_meV_per_atom": -114}, "measured": ["The measured magnetic order of its Ho atoms is antiferromagnetic, with k = (1/2, 0, 1/2), at 4.2 K, by neutron diffraction, on a powder (Leciejewicz et al., Journal of Magnetism and Magnetic Materials, 1986). The calculation holds the 4f electrons of Ho in the core, and so leaves out their moments.", "The measured direction of the moments of its Ho atoms is in the basal plane, at 4.2 K, by neutron diffraction, on a powder (Leciejewicz et al., Journal of Magnetism and Magnetic Materials, 1986). The calculation holds the 4f electrons of Ho in the core, and so leaves out their moments.", "A real order can be non-collinear, or repeat over a longer distance than any of the few arrangements that are calculated."], "notes_on_the_results": {"notes": ["The formation energy is relative to hcp Ho (with weak ferromagnetic 5d moments in r²SCAN; another order or stacking of that metal may lie slightly lower), fcc Cu and diamond Si.", "The relaxed crystal is itself among the listed phases, one from the Materials Project, and the Materials Project or the COD lists a sample in its space group.", "Formation energies here have false steps from one lanthanide to the next. The energy above the hull mostly cancels these steps. These calculations overstate the lanthanides' contraction. In our r²SCAN tests against measured cells, insulators' volumes were typically 2% too large with Pr or Nd and 1 to 2% too small with Dy to Tm, against 0.5% too large with Y, La or Lu.", "No lower state came from starting with parallel spins."]}, "run_times": {"relaxation_and_ground_state": ["The learned potential PET-OMat, first guess at the structure, which DFT may not use (5 atoms): 9 s on 4 vCPUs (Intel Xeon).", "Our DFT code, r²SCAN single point, 5 runs (5 atoms): from 6 s (400 k-points, light settings) to 7 s (400 k-points, spin-polarised, light settings) on 4 vCPUs (AMD EPYC), summing to 34 s.", "Our DFT code, r²SCAN relaxation, 2 runs (5 atoms, 5 steps): 10 s (512 k-points) and 14 s (1,125 k-points) on 4 vCPUs (AMD EPYC).", "Our DFT code, r²SCAN single point with band energies (5 atoms, 576 k-points, bands at 284 k-points): 11 s on 4 vCPUs (AMD EPYC).", "Together these used 5.2 vCPU-minutes."]}}